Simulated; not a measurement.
{"formula": "InGaN2", "space_group": "I-42d", "property": "electric field gradients and quadrupole couplings", "method": {"name": "r²SCAN", "program": "dft", "known_error": "In our tests on 74 crystals, 83 quadrupole couplings of various elements lay typically 10% from the measured ones, and within 25% four times in five, though small ones can be far off."}, "notes": ["The gradients are for atoms at rest. Vzz is the tensor's principal value of largest size. A coupling is the size of eQVzz/h, for the isotope's tabulated quadrupole moment Q (Stone, IAEA, INDC(NDS)-0833, 2021).", "Spin–orbit coupling is left out, which can move the gradients at and beside In. In our tests it moved some heavy elements' by next to nothing, and Bi's in Bi₂Se₃ by over half."], "values": {"sites": {"In": {"Vzz_1e21_V_per_m2": 3.91, "asymmetry": 0.0, "isotope": "115In", "quadrupole_coupling_size_MHz": 72.9, "highest_NQR_line_MHz": 12.2}, "Ga": {"Vzz_1e21_V_per_m2": -1.26, "asymmetry": 0.0, "Vzz_axis": "along c", "isotope": "69Ga", "quadrupole_coupling_size_MHz": 5.21, "highest_NQR_line_MHz": 2.6}, "N": {"Vzz_1e21_V_per_m2": -0.31, "asymmetry": 0.65, "isotope": "14N", "quadrupole_coupling_size_MHz": 0.154, "highest_NQR_line_MHz": 0.14}}}, "structure": {"cell": {"a": 4.77, "c": 9.366}, "sites": [["In", "4a", 0, 0, 0], ["Ga", "4b", 0, 0, 0.5], ["N", "8d", 0.2862, 0.25, 0.125]], "relaxed_in": "r²SCAN", "starting_structure": "a calculated one from the Alexandria database"}, "ground_state": {"method": "r²SCAN", "program": "dft", "energy_above_hull_meV_per_atom": 33, "magnetic_order": "none"}, "notes_on_the_results": {"notes": ["By Löwdin's projections, Ga's p orbital along the axis of Vzz holds 0.49 electrons, and the two across it 0.48 each on average. These counts move charge from anions to cations, so they compare only between sites with like neighbours, and to about 0.03 electron. So small an imbalance says little about the gradient.", "The remaining notes are on the crystal's structure and ground state.", "At its size, the gap in r²SCAN is typically 20 to 40% too narrow, by our tests, and can be under half the real one."]}, "run_times": {"this_property": ["r²SCAN single point with electric field gradients (8 atoms, 400 k-points): 10 s on 4 vCPUs (AMD EPYC).", "r²SCAN single point (8 atoms, 400 k-points): 8 s on 4 vCPUs (AMD EPYC).", "Together these used 72 vCPU-seconds."]}}